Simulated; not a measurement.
{"formula": "Ca2FeAl2HSi4BO16", "space_group": "P-1", "property": "refractive index and optical absorption", "method": {"name": "r²SCAN+U by independent particles, moved to HSE06's gap, without excitons, local fields, phonons or spin–orbit coupling", "program": "dft", "known_error": "We have no test on magnets, and in our tests on 54 other crystals with direct gaps over 1.2 eV, it missed the refractive index measured below the gap by 3% on average."}, "notes": ["In a magnet one shift for all transitions is crude, and those within an ion's own shell, which colour many such crystals, are missing.", "The onsets share the error of HSE06's gap. In our tests on 44 magnetic insulators of 3d metals, HSE06 missed the measured gap, mostly an edge of absorption, by 0.7 eV on average, and was usually too wide.", "The remaining notes are on the crystal's structure and ground state.", "In our tests on oxides, the gap in r²SCAN with a U missed measured ones by 0.5 eV on average, and was about as often too wide as too narrow.", "r²SCAN+U can choose the wrong magnetic order, or give one to a crystal that really has none."], "caution": "Some of these results are doubtful; see the notes after them.", "structure": {"cell": {"a": 7.13, "b": 8.982, "c": 9.213, "alpha": 88.33, "beta": 77.4, "gamma": 81.71}, "sites": [["Ca", "2i", 0.185, 0.4178, 0.0991], ["Ca", "2i", 0.2505, 0.8937, 0.6525], ["Fe", "2i", 0.2328, 0.611, 0.4102], ["Al", "2i", 0.0529, 0.2461, 0.8008], ["Al", "2i", 0.3518, 0.0783, 0.9354], ["H", "2i", 0.0089, 0.8769, 0.9578], ["Si", "2i", 0.2075, 0.2659, 0.4503], ["Si", "2i", 0.2188, 0.9774, 0.2749], ["Si", "2i", 0.3042, 0.5103, 0.7438], ["Si", "2i", 0.3588, 0.7302, 0.9802], ["B", "2i", 0.4622, 0.2111, 0.6337], ["O", "2i", 0.0219, 0.9343, 0.2423], ["O", "2i", 0.0508, 0.3108, 0.6041], ["O", "2i", 0.0964, 0.1779, 0.9948], ["O", "2i", 0.1257, 0.4334, 0.8438], ["O", "2i", 0.1308, 0.131, 0.3723], ["O", "2i", 0.2047, 0.677, 0.1232], ["O", "2i", 0.227, 0.4036, 0.3384], ["O", "2i", 0.2365, 0.6382, 0.6332], ["O", "2i", 0.2788, 0.884, 0.8996], ["O", "2i", 0.3246, 0.1458, 0.7456], ["O", "2i", 0.3284, 0.8598, 0.3817], ["O", "2i", 0.3804, 0.0051, 0.1275], ["O", "2i", 0.401, 0.586, 0.8648], ["O", "2i", 0.4168, 0.1887, 0.4869], ["O", "2i", 0.4365, 0.255, 0.9804], ["O", "2i", 0.4682, 0.3746, 0.657]], "relaxed_in": "r²SCAN+U (U = 2.5 eV on Fe)", "starting_structure": "a calculated one from the Materials Project"}, "values": {"refractive_index_at_long_wavelengths": 1.67, "electronic_permittivity": 2.8, "refractive_index_at_589_nm": 1.69, "refractive_index_at_589_nm_by_polarisation": {"at 35° from a": 1.68, "at 25° from c": 1.69, "at 41° from b": 1.69}, "birefringence_at_long_wavelengths": 0.012, "birefringence_at_589_nm": 0.013, "abbe_number": 68, "onset_of_direct_absorption_at_1_per_μm_eV": 6.02, "onset_above_band_gap_eV": 2.0, "onset_of_direct_absorption_at_10_per_μm_eV": 7.59, "direct_absorption_at_589_nm_per_μm": 0, "efficiency_of_an_ideal_solar_cell_0.5_μm_thick_by_direct_absorption_percent": 0.0}, "measured": ["Measured: size of the birefringence 0.01 (axinite, at 589 nm)."], "ground_state": {"method": "r²SCAN+U", "program": "dft", "energy_above_hull_meV_per_atom": 0, "magnetic_order": "ferromagnetic", "kind_of_order_is_decided_in_this_method": false}, "notes_on_the_results": {"notes": ["Every transition is moved up by 0.73 eV, which makes the least direct gap 4.02 eV, as in HSE06. That is also its band gap.", "The transition across r²SCAN+U's least direct gap, at Γ, is forbidden or nearly so: its Kane energy 2|p|²/m is under 0.01 eV. No transition at that point up to 3.0 eV higher has a mean Kane energy of 1 eV.", "Direct absorption that is under 1 per μm, but can still matter in a thick piece, begins at the least direct gap of 4.02 eV.", "Some polarisation reaches 1 per μm at 4.81 eV, but from 4.91 to 5.65 eV none does, and only at 6.27 eV do they all. The first polarisation lies at 43° from b and the last at 6° from a, 76° apart. In between, the strongest absorption falls back to 0.01 per μm, at 4.98 eV.", "A weaker band lies below the main absorption, and the onset at 1 per μm may be either's.", "The remaining notes are on the crystal's structure and ground state.", "The magnetic order is undecided, since the lowest states are too close to rank with confidence.", "The gap depends on the order: in r²SCAN+U and on the same k-points, another state, with opposed spins and no net moment, has a gap that is 0.05 eV wider."]}, "run_times": {"this_property": ["HSE06 single point with band energies (54 atoms, 12 k-points, bands at 7 k-points, spin-polarised): 2.6 min on 16 vCPUs (AMD EPYC).", "r²SCAN+U single point with independent-particle optics (54 atoms, 72 k-points, 36-point k-mesh for the optics, 327 bands, k·p interpolation between the k-points, spin-polarised): 3.7 min on 16 vCPUs (AMD EPYC).", "r²SCAN+U single point with independent-particle optics (54 atoms, 72 k-points, 1 k-point for the optics, 107 empty bands, spin-polarised): 5.8 min on 16 vCPUs (AMD EPYC).", "Together these used 3.2 vCPU-hours."]}}